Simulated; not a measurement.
{"formula": "PdO2", "space_group": "R-3m", "property": "refractive index and optical absorption", "method": {"name": "r²SCAN+rVV10 by independent particles, moved to HSE06's gap, without excitons, local fields, phonons or spin–orbit coupling", "program": "dft", "known_error": "In our tests on 54 crystals with direct gaps over 1.2 eV, it missed the refractive index measured below the gap by 3% on average, while Abbe numbers were about a quarter too high, and absorption near the edge was often only half the measured."}, "notes": ["Local fields would lower the index and the absorption most for light polarised perpendicular to its layers. In our tests on four layered semiconductors, that index less the one within the layers was 0.2 to 0.6 too high, so a large birefringence may be half the real one, and a small one many times too small or of the wrong sign.", "If this gap lies between the filled and the empty d levels of Pd, excitations within that shell can absorb light far below it.", "The onsets share the error of HSE06's gap. We have no test on such crystals, and in our tests on nine compounds of Pd, Pt or Ir without moments, none an oxide, fluoride or chloride, HSE06 missed the measured gap by 0.3 eV on average, either way.", "Coordinates of k are in the reciprocal axes of the conventional cell.", "The remaining notes are on the crystal's structure and ground state.", "In our tests on compounds of Rh, Ir, Pd, Pt or Au with oxygen or a halogen, the gap in r²SCAN+rVV10 was typically 30 to 50% narrower than HSE06's, which may itself be too wide."], "caution": "The crystal's structure or ground state is in some doubt; see the notes after the results.", "values": {"refractive_index_at_long_wavelengths": 2.89, "electronic_permittivity": 8.35, "refractive_index_at_589_nm": 3.16, "refractive_index_at_589_nm_by_polarisation": {"across c": 3.39, "along c": 2.62}, "birefringence_at_long_wavelengths": 0.673, "birefringence_at_589_nm": 0.771, "abbe_number": 8.6, "onset_of_direct_absorption_at_1_per_μm_eV": 3.01, "onset_above_band_gap_eV": 0.35, "onset_of_direct_absorption_at_10_per_μm_eV": 3.28, "direct_absorption_at_589_nm_per_μm": 0, "efficiency_of_an_ideal_solar_cell_0.5_μm_thick_by_direct_absorption_percent": 3.8}, "structure": {"cell": {"a": 3.048, "c": 12.755}, "sites": [["Pd", "3a", 0, 0, 0], ["O", "6c", 0, 0, 0.2573]], "relaxed_in": "r²SCAN+rVV10", "starting_structure": "a calculated one from the Open Quantum Materials Database"}, "ground_state": {"method": "r²SCAN+rVV10", "program": "dft", "energy_above_hull_meV_per_atom": 34, "magnetic_order": "none"}, "notes_on_the_results": {"notes": ["Every transition is moved up by 1.27 eV, which makes the least direct gap 3.01 eV, as in HSE06. The band gap in HSE06 is 2.66 eV, and without phonons nothing is absorbed between the two.", "The transition across r²SCAN+rVV10's least direct gap, at a point near k = (0.26, 0, 0.94), is weak: its Kane energy 2|p|²/m is 0.37 eV, as a mean over polarisations (0.14 across c and 0.83 along c). The first transition at that point whose mean Kane energy is 1 eV or more lies 0.83 eV higher.", "The polarisations' onsets lie close together: their spread, from where one reaches 1 per μm to where all do, is 0.03 eV.", "Up to 10 eV, the mean ε₂, smoothed by 0.1 eV, has peaks of 17 at 4.3 eV, 6.5 at 7.3 eV and 2.5 at 9.2 eV.", "Sunlight (AM1.5G) offers 4.4 mA/cm² above the band gap of 2.66 eV, of which a film 500 nm thick on a mirror, with no reflection at its front, absorbs 1.8 by direct transitions. With only the radiative loss of a perfect absorber with that gap, a film's efficiency would be 3.8%. With so indirect a gap a real film also absorbs with a phonon's help, as silicon does, and could be far more efficient.", "The remaining notes are on the crystal's structure and ground state.", "The crystal's relaxation began in space group C2/m with 3 atoms in the primitive cell, and ended within 0.03 Å of the higher symmetry of space group R-3m.", "The crystal lies 34 meV per atom above another structure of this formula, one built by analogy with a form of PtO₂, in space group Pnnm."]}, "run_times": {"this_property": ["HSE06 single point with band energies (3 atoms, 405 k-points, bands at 11 k-points): 8 s on 16 vCPUs (AMD EPYC).", "r²SCAN+rVV10 single point with independent-particle optics (3 atoms, 486 k-points, 29 bands, k·p interpolation between the k-points): 25 s on 4 vCPUs (AMD EPYC).", "r²SCAN+rVV10 single point with independent-particle optics (3 atoms, 486 k-points, 1 k-point for the optics, 10 empty bands): 6 s on 4 vCPUs (AMD EPYC).", "Together these used 4.2 vCPU-minutes."]}}